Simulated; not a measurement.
{"formula": "Ba2GeS4", "space_group": "Pnma", "property": "spin–orbit splittings at the band edges", "method": {"name": "r²SCAN with spin–orbit coupling", "program": "dft", "known_error": "In our tests on 11 semiconductors with no atom heavier than tellurium, r²SCAN's split-off energies were typically 5% under the measured ones (in Carrier and Wei, arXiv:cond-mat/0403409), while its gaps are usually too narrow, and its spin splittings have had only one test against measurement (Sakano et al., arXiv:1205.3005)."}, "notes": ["The bands, and so the gap, were made self-consistent with spin–orbit coupling, with no atom moved.", "The crystal has an inversion, which with time reversal keeps every level twofold, so no band's spins are split.", "The remaining notes are on the crystal's structure and ground state.", "A real form can lie above another if it is made at high pressure or temperature. DFT can also misrank two forms, as r²SCAN puts rutile above anatase, and hcp Co above bcc.", "The gap in r²SCAN+rVV10 is typically 20 to 30% too narrow, by our tests."], "values": {"r²SCAN_gap_without_the_coupling_eV": 2.76, "r²SCAN_gap_with_the_coupling_eV": 2.75, "valence_top_at": "Γ", "conduction_bottom_at": "Γ", "valence_spin_splitting_meV": 0, "valence_spin_splitting_coefficient_α_eV_Å": 0, "conduction_spin_splitting_meV": 0, "conduction_spin_splitting_coefficient_α_eV_Å": 0}, "structure": {"cell": {"a": 8.963, "b": 6.831, "c": 12.279}, "sites": [["Ba", "4c", 0.0186, 0.25, 0.1704], ["Ba", "4c", 0.3738, 0.25, 0.9179], ["Ge", "4c", 0.2725, 0.25, 0.5754], ["S", "4c", 0.0161, 0.25, 0.9048], ["S", "4c", 0.1877, 0.25, 0.4062], ["S", "8d", 0.1743, 0.5131, 0.6471]], "relaxed_in": "r²SCAN+rVV10", "starting_structure": "a measured one from the Crystallography Open Database"}, "ground_state": {"method": "r²SCAN+rVV10", "program": "dft", "energy_above_hull_meV_per_atom": 15, "magnetic_order": "none"}, "notes_on_the_results": {"notes": ["Without the coupling, neither edge is a threefold level that lies clear of the other bands, so no split-off energy is given.", "The remaining notes are on the crystal's structure and ground state.", "The crystal lies 15 meV per atom above another structure of this formula, one built by analogy with a form of Sr₂GeS₄, in space group P2_1/m."]}, "run_times": {"this_property": ["r²SCAN single point (28 atoms, 18 k-points): 24 s on 4 vCPUs (AMD EPYC).", "r²SCAN single point (28 atoms, 48 k-points): 8 s on 16 vCPUs (AMD EPYC).", "r²SCAN single point with band energies, 2 runs (28 atoms, 18 k-points): 13 s (bands at 19 k-points) and 22 s (bands at 44 k-points) on 16 vCPUs (AMD EPYC).", "r²SCAN+SOC single point with band energies (28 atoms, 18 k-points, with a search for the band edges over many further k-points): 45 s on 16 vCPUs (AMD EPYC).", "Together these used 25 vCPU-minutes."]}}